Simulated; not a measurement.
{"formula": "CaInCr2O8", "space_group": "I-4m2", "property": "magnetic ordering temperature, exchange couplings and magnons", "method": {"name": "r²SCAN+U (U = 1 eV on Cr) fit to collinear orders' energies, with a classical Monte Carlo", "program": "The DFT code and UppASD 6.0.2", "known_error": "On oxides and fluorides with a U it was mostly too low, and came within a quarter of the measured ordering temperature for 7 of 9 in our first test but only 1 of 11 in a second, where it gave 0.1 to 2 times the measured one, and it was far too high for a ferromagnetic iodide."}, "notes": ["These values belong to the calculated collinear order, which may well not be the real one, and another order would have others.", "The couplings are from the energies of collinear orders, with the relaxed crystal held. 6 runs were made, in cells of up to 24 atoms. The k-meshes have 54 to 75 points.", "They are fitted to E = −Σ J e·e over pairs of unit vectors, so a positive J favours parallel spins. There are 3 couplings, out to 7.1 Å, which take in those of longer bonds. They have as many terms as there are energies, so nothing tests the fit.", "The model leaves out anisotropy, which can hold a collinear order against a small gain.", "The Curie–Weiss temperature is much rougher than an ordering temperature, and can have the wrong sign where couplings compete.", "A coupling's neighbours are the number of such pairs that an atom of its first site has, on average.", "With the same couplings, quantum spins S would have mean-field and Curie–Weiss temperatures (S + 1)/S times as large as these classical ones.", "With a U the couplings and magnons may still be too strong. Classical spins order too low, which can hide that in the temperature.", "An element's sites are numbered as they come in the structure.", "The remaining notes are on the crystal's structure and ground state.", "r²SCAN+U can choose the wrong magnetic order, or give one to a crystal that really has none."], "structure": {"cell": {"a": 7.122, "c": 6.114}, "sites": [["Ca", "2a", 0, 0, 0], ["In", "2c", 0, 0.5, 0.25], ["Cr", "2b", 0, 0, 0.5], ["Cr", "2d", 0, 0.5, 0.75], ["O", "8i", 0.1849, 0, 0.6613], ["O", "8i", 0.32, 0, 0.0715]], "relaxed_in": "r²SCAN+U (U = 1 eV on Cr)", "starting_structure": "a calculated one from the Alexandria database"}, "values": {"neel_temperature_K": null, "mean_field_temperature_K": null, "curie_weiss_temperature_K": -43, "model_keeps_the_order": false, "magnon_bandwidth_meV": null, "mean_spins_with_what_they_induce_μB": {"Cr2": 1.0}, "chief_couplings": [{"pair": "Cr2–Cr2", "distance_Å": 5.89, "neighbours": 8, "spins": "half opposed", "J_meV": 0.5}, {"pair": "Cr2–Cr2", "distance_Å": 6.11, "neighbours": 2, "spins": "opposed", "J_meV": -8.8}, {"pair": "Cr2–Cr2", "distance_Å": 7.12, "neighbours": 4, "spins": "half opposed", "J_meV": 0.6}]}, "ground_state": {"method": "r²SCAN+U", "program": "dft", "energy_above_hull_meV_per_atom": 101, "magnetic_order": "antiferromagnetic"}, "notes_on_the_results": {"notes": ["All of one atom's couplings add up to: Cr2 +17.5 meV. In such a sum each counts as positive where it favours this order. In the model, parallel spins lie 14 meV per spin above this order, with the structure held.", "Cooled in UppASD, the model ends in another collinear order, 1.1 meV per spin below this order. That gain is 11.6% of the cooled state's energy. In that state the Cr2–Cr2 pairs at 5.89 Å that are opposed in this order have a mean cosine of 0.00, and the Cr2–Cr2 pairs at 7.12 Å that are opposed in this order have a mean cosine of +1.00.", "In a classical Monte Carlo (UppASD) the cooled state orders at 32 K, against 77 K in mean field. Since that state isn't the collinear order that was calculated, neither of its temperatures is given as a value.", "The remaining notes are on the crystal's structure and ground state.", "In our tests on oxides of tetravalent or pentavalent Cr, so narrow a gap in r²SCAN with a U was typically a quarter of HSE06's. So it may be several times too narrow, though the only one that we could set against measurement was too wide."]}, "run_times": {"this_property": ["r²SCAN+U single point, 4 runs (24 atoms, spin-polarised): from 19 s (75 k-points) to 22 s (63 k-points) on 16 vCPUs (AMD EPYC), summing to 81 s.", "r²SCAN+U single point, 2 runs (24 atoms, 54 k-points, spin-polarised): 18 to 47 s each on 4 vCPUs (AMD EPYC).", "UppASD, classical Heisenberg Monte Carlo temperature scan with the model's ground state (2 spins and 14 couplings per cell, supercells of some thousands of spins): 38 s on 16 vCPUs (Intel Xeon).", "Together these used 36 vCPU-minutes."]}}